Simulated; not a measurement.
{"formula": "Ba3Sc2Cr2As2O5", "space_group": "I4/mmm", "property": "Bader charges", "method": {"name": "r²SCAN, with Bader's analysis of the density", "program": "our DFT code", "known_error": "In our tests on over 100 crystals, our DFT code's and VASP's mean charges of an element differed by 0.01 e in the median, and by about 0.3 e at most, in perchlorates, where our DFT code's match a calculation with all the electrons."}, "notes": ["Sites are numbered by element in the order of the structure's list, and are given only where an element's atoms differ by 0.05 e or more.", "A Bader charge is not an oxidation state: in a salt it's usually smaller, and in an alloy it also counts how the atoms share the space.", "Our own script averages the atoms' charges, and gives any maximum of the density on a bond between two like atoms of a non-metal or metalloid to those atoms.", "Electrons between the atoms, as in an electride, count as an atom's unless the density has a maximum there.", "The remaining notes are on the crystal's structure and ground state.", "Without a U, r²SCAN can turn an insulating oxide or halide with moments into a metal.", "r²SCAN can give a metal moments that are too large, or that the real one lacks, and can choose the wrong order."], "structure": {"cell": {"a": 4.157, "c": 29.083}, "sites": [["Ba", "2a", 0, 0, 0], ["Ba", "4e", 0, 0, 0.1365], ["Sc", "4e", 0, 0, 0.4319], ["Cr", "4d", 0, 0.5, 0.25], ["As", "4e", 0, 0, 0.3014], ["O", "2b", 0, 0, 0.5], ["O", "8g", 0, 0.5, 0.0777]], "relaxed_in": "r²SCAN", "starting_structure": "a calculated one from the Open Quantum Materials Database"}, "values": {"mean_charges_e": {"Ba": 1.47, "Sc": 2.02, "Cr": 0.77, "As": -1.45, "O": -1.42}, "charges_of_unlike_sites_e": {"Ba1": 1.56, "Ba2": 1.43}, "mean_basin_volumes_Å3": {"Ba": 23.8, "Sc": 9.1, "Cr": 14.3, "As": 30.4, "O": 14.5}}, "ground_state": {"method": "r²SCAN", "program": "our DFT code", "energy_above_hull_meV_per_atom": 0, "magnetic_order": "antiferromagnetic"}, "run_times": {"this_property": ["Our DFT code, r²SCAN single point with Bader charges (14 atoms, 392 k-points, spin-polarised): 70 s on 16 vCPUs (AMD EPYC)."]}}